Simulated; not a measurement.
{"material": "amorphous SiO₂/largely crystalline HfO₂ with an oxide layer of 50% Lu and 50% Yb", "family": "dipole layers between amorphous silica and largely crystalline hafnia", "design": {"dopant": "Lu", "codopant": "Yb", "share": 50}, "added_cations_1e14_per_cm2": {"Lu": 3.63, "Yb": 3.63}, "method": "Learned potentials made this structure. NEP89 quenched the two films, and PET-MAD relaxed them, and then, with every mass set to 25 u, melted the middle of the stack at 5000 K, held it at 3200 K for 4.5 ps, cooled it to 1400 K in 9 ps and then to 100 K, and relaxed it. r²SCAN in VASP at 420 eV (PAW, Γ point, dipole correction) then relaxed it for up to 12 steps, towards 0.12 eV/Å. Atoms tagged 0 stayed where the potentials put them, and those tagged 2 moved as one body. A threshold shift is the vacuum step of a blank, which is the same stack with a layer of HfO₂, less this stack's. The learned potential is poor for open 4f shells, so it melted Lu in place of Yb, and only the DFT relaxation tells the two apart. There Yb is trivalent, with its 4f electrons held in the core, so their levels are left out of the gap. Our DFT code has no PAW file of Eu, Gd or Yb with 4f in the core, so VASP calculated these cells. The undoped ones are our DFT code's.", "check_against_measurements": "This method missed its check: for six elements, differences between mean shifts were 0.32 V off, where 0.25 was allowed and predicting no change gives 0.44. That supports a large change's direction, and not its size. The other quantities are unchecked. No measured shift was compared for Lu. No measured shift was compared for Yb.", "limits": "There is no silicon channel, gate metal or fixed charge, and the layer was put at the interface by hand. The potentials have no explicit long-range electrostatics. PET-MAD's energies favour large dipoles more than r²SCAN's do, so it probably exaggerates differences between layers. The slab's free faces can set its gap. The melt's height is fixed by an assumed volume for each oxide, which the added thickness mostly repeats.", "note": "This is one small glass. Its step scatters from glass to glass by 0.6 to 1.2 V, depending on the layer, so only the mean of many is a prediction. A state's shares are of its weight inside VASP's PAW spheres, and another division would give other shares.", "zero_of_the_shifts": "The blank only adds HfO₂ to HfO₂, which should shift nothing, yet its vacuum step lies 0.26 ± 0.05 V from that of the stack with no layer, for an unknown cause. So the zero of these shifts is unsure by about that much, and those from the blank were mostly more negative than the measured ones.", "threshold_shift_of_all_cells_V": {"mean": -0.288, "standard_error": 0.083, "cells": 128, "mean_from_the_stack_with_no_layer": -0.023}, "r2SCAN": {"vacuum_step_hafnia_less_silica_eV": -0.753, "slab_gap_eV": 4.336, "highest_filled_state_shares": {"Si": 0.0, "O": 0.94, "Hf": 0.06, "Lu": 0.0, "Yb": 0.0}, "lowest_empty_state_shares": {"Si": 0.01, "O": 0.25, "Hf": 0.57, "Lu": 0.04, "Yb": 0.13}, "threshold_shift_V": -0.863, "largest_force_left_eV_per_angstrom": 0.103, "dopants": {"Lu": {"effective_coordination_number": 6.37, "oxygen_bond_angstrom": 2.255, "share_of_its_oxygens_on_Si": 0.43, "share_of_its_oxygens_on_Hf": 0.62}, "Yb": {"effective_coordination_number": 5.39, "oxygen_bond_angstrom": 2.225, "share_of_its_oxygens_on_Si": 0.35, "share_of_its_oxygens_on_Hf": 0.59}}, "Si_O_Si_bridges": 42, "oxygens_on_one_Si": 12, "O_O_bonds": 0}, "structure_from_the_learned_potentials": {"cell_angstrom": [10.5, 10.5, 29.0], "elements": "Si O Si O O O O O O Si O O O O Si Si O Si O Si O O O O Si O Si Si O O Si O O Si Si Si O O O Si O Si O O O Si Si Si Si O O O O O O O O O O O Si Si O O Si O O Si O O O O Hf O O O O O O O O O O O Hf Hf Hf O Hf O O O O O Hf Hf O O Hf O Hf O O O Hf O O O O Hf Hf O O Hf O O O O Hf Hf O O Hf Hf O O Hf O O Hf O O O Hf Hf O O O Hf O Hf O Hf O Lu O O Yb Lu Yb Lu O O O O Lu O Yb O O O O Yb O", "tags": "11101010110010101110000110000110000010011010110111100110111000100001110011112122211211121222111221212222121122212221211121121112211112211221222211111111111111111111", "positions_angstrom": [[2.601, 8.38, 11.573], [9.6, 10.443, 12.514], [9.839, 1.354, 11.783], [9.895, 1.526, 6.159], [10.386, 5.67, 14.884], [2.95, 8.216, 5.437], [3.793, 7.592, 12.376], [3.954, 6.67, 8.862], [3.682, 2.07, 12.536], [4.996, 2.225, 13.518], [7.539, 0.433, 5.391], [5.524, 9.154, 5.362], [1.349, 7.343, 11.694], [8.316, 4.594, 7.803], [6.868, 8.873, 10.916], [4.426, 3.384, 8.685], [2.686, 4.432, 12.273], [7.213, 4.477, 8.966], [8.461, 2.204, 12.06], [0.412, 2.685, 6.702], [1.203, 8.597, 7.348], [1.874, 0.763, 8.327], [1.94, 2.366, 6.286], [7.358, 5.898, 9.719], [8.185, 6.126, 11.086], [10.326, 4.081, 6.137], [7.068, 9.426, 5.832], [8.041, 10.284, 8.432], [0.317, 2.795, 8.331], [5.636, 8.39, 9.968], [7.398, 3.405, 11.778], [9.375, 7.399, 7.383], [2.1, 6.208, 6.931], [9.219, 7.242, 5.765], [4.06, 9.236, 6.092], [2.875, 1.327, 7.137], [4.565, 2.694, 15.022], [3.12, 4.274, 8.357], [8.546, 5.795, 5.44], [9.006, 4.911, 15.305], [6.405, 9.43, 12.353], [1.636, 7.568, 6.159], [7.891, 7.674, 11.394], [5.764, 4.244, 8.332], [7.347, 3.358, 10.145], [3.167, 3.137, 11.38], [8.265, 1.59, 6.268], [4.279, 8.227, 9.112], [0.513, 6.77, 10.44], [4.418, 3.256, 10.319], [7.653, 9.989, 9.98], [0.289, 7.352, 5.232], [3.415, 0.221, 6.093], [9.796, 5.872, 10.985], [3.045, 8.75, 10.051], [9.588, 9.929, 8.096], [7.766, 4.96, 12.145], [2.394, 9.73, 12.405], [2.022, 2.503, 10.412], [7.849, 1.303, 7.846], [10.303, 8.498, 8.146], [2.657, 5.803, 8.406], [1.452, 5.904, 9.475], [7.112, 9.356, 7.464], [8.732, 4.411, 6.259], [4.313, 8.902, 7.643], [8.168, 8.371, 5.231], [1.04, 1.771, 9.356], [6.084, 3.111, 12.684], [10.445, 8.066, 9.677], [4.19, 2.051, 7.782], [7.878, 3.098, 5.766], [2.82, 0.883, 19.197], [4.116, 5.815, 20.026], [8.054, 8.767, 15.515], [2.427, 2.789, 18.843], [0.896, 4.214, 23.768], [1.111, 4.561, 17.527], [4.397, 4.214, 23.768], [0.896, 9.463, 23.769], [9.648, 1.805, 21.759], [9.187, 3.574, 14.359], [4.059, 4.47, 17.647], [7.897, 9.462, 23.768], [6.269, 1.759, 19.582], [3.515, 6.103, 13.852], [5.514, 5.292, 18.643], [4.398, 9.462, 23.768], [2.683, 7.799, 19.76], [6.148, 9.78, 21.949], [6.145, 1.807, 21.759], [9.648, 9.779, 21.948], [6.411, 0.985, 17.856], [0.913, 8.732, 16.527], [9.606, 9.409, 16.738], [2.646, 8.312, 23.339], [4.394, 7.022, 23.706], [9.029, 4.077, 16.761], [9.648, 3.063, 23.341], [7.771, 5.884, 15.276], [4.398, 5.647, 22.238], [7.899, 4.213, 23.769], [7.9, 7.021, 23.709], [4.398, 1.773, 23.716], [9.566, 7.587, 19.623], [2.647, 4.532, 21.95], [3.215, 9.37, 18.739], [5.287, 6.428, 14.456], [9.648, 4.527, 21.946], [6.148, 3.062, 23.342], [9.648, 8.312, 23.34], [3.441, 0.984, 17.223], [0.897, 7.021, 23.713], [4.399, 0.4, 22.243], [2.641, 7.058, 21.755], [6.128, 6.81, 17.549], [0.898, 1.772, 23.714], [0.991, 0.499, 20.057], [9.705, 4.73, 18.661], [9.649, 0.976, 19.478], [2.649, 1.81, 21.76], [0.865, 8.238, 19.981], [9.408, 2.066, 15.847], [2.647, 3.064, 23.343], [9.925, 6.762, 17.823], [7.827, 0.65, 20.185], [2.425, 4.739, 19.055], [6.148, 4.53, 21.95], [6.148, 7.056, 21.757], [6.513, 7.364, 15.732], [8.381, 5.836, 19.811], [6.438, 3.668, 19.128], [9.494, 2.89, 19.214], [7.898, 0.397, 22.241], [0.897, 5.649, 22.239], [5.63, 0.753, 13.797], [2.45, 4.786, 14.999], [7.897, 1.771, 23.711], [0.899, 0.4, 22.242], [2.546, 6.736, 18.13], [7.9, 5.647, 22.239], [9.65, 7.055, 21.757], [6.147, 8.312, 23.339], [2.648, 9.784, 21.951], [0.855, 3.933, 13.761], [9.906, 0.155, 15.058], [5.227, 9.113, 15.614], [1.193, 0.404, 13.849], [4.392, 9.456, 13.552], [3.061, 9.183, 16.513], [1.228, 6.462, 16.375], [9.077, 9.299, 18.725], [7.634, 1.35, 15.366], [3.005, 10.46, 14.843], [10.337, 1.142, 10.25], [2.803, 3.036, 16.42], [4.534, 0.839, 20.123], [7.911, 10.324, 13.87], [0.773, 5.421, 20.037], [1.004, 2.358, 15.262], [9.874, 0.876, 17.461], [0.541, 2.092, 12.613], [5.466, 0.873, 16.076], [2.776, 7.471, 15.047]]}, "structure_after_r2SCAN": {"cell_angstrom": [10.5, 10.5, 29.0], "elements": "Si O Si O O O O O O Si O O O O Si Si O Si O Si O O O O Si O Si Si O O Si O O Si Si Si O O O Si O Si O O O Si Si Si Si O O O O O O O O O O O Si Si O O Si O O Si O O O O Hf O O O O O O O O O O O Hf Hf Hf O Hf O O O O O Hf Hf O O Hf O Hf O O O Hf O O O O Hf Hf O O Hf O O O O Hf Hf O O Hf Hf O O Hf O O Hf O O O Hf Hf O O O Hf O Hf O Hf O Lu O O Yb Lu Yb Lu O O O O Lu O Yb O O O O Yb O", "tags": "11101010110010101110000110000110000010011010110111100110111000100001110011112122211211121222111221212222121122212221211121121112211112211221222211111111111111111111", "positions_angstrom": [[2.69, 8.392, 11.568], [9.729, 10.431, 12.469], [9.926, 1.367, 11.792], [9.895, 1.526, 6.159], [10.674, 5.733, 14.851], [2.95, 8.216, 5.437], [3.898, 7.556, 12.294], [3.954, 6.67, 8.862], [3.697, 2.047, 12.541], [5.066, 2.188, 13.465], [7.539, 0.433, 5.391], [5.524, 9.154, 5.362], [1.402, 7.399, 11.684], [8.316, 4.594, 7.803], [6.909, 8.841, 10.906], [4.426, 3.384, 8.685], [2.783, 4.44, 12.212], [7.222, 4.449, 8.967], [8.499, 2.147, 12.076], [0.412, 2.685, 6.702], [1.203, 8.597, 7.348], [1.874, 0.763, 8.327], [1.94, 2.366, 6.286], [7.388, 5.857, 9.737], [8.233, 6.093, 11.091], [10.326, 4.081, 6.137], [7.068, 9.426, 5.832], [8.041, 10.284, 8.432], [0.317, 2.795, 8.331], [5.675, 8.363, 9.955], [7.457, 3.36, 11.751], [9.375, 7.399, 7.383], [2.1, 6.208, 6.931], [9.219, 7.242, 5.765], [4.06, 9.236, 6.092], [2.875, 1.327, 7.137], [4.719, 2.721, 14.96], [3.12, 4.274, 8.357], [8.546, 5.795, 5.44], [9.279, 4.995, 15.264], [6.489, 9.399, 12.355], [1.636, 7.568, 6.159], [7.927, 7.641, 11.373], [5.764, 4.244, 8.332], [7.405, 3.31, 10.118], [3.214, 3.114, 11.359], [8.265, 1.59, 6.268], [4.308, 8.221, 9.108], [0.547, 6.797, 10.456], [4.465, 3.212, 10.306], [7.666, 9.979, 9.978], [0.289, 7.352, 5.232], [3.415, 0.221, 6.093], [9.85, 5.879, 11.014], [3.084, 8.774, 10.036], [9.588, 9.929, 8.096], [7.824, 4.91, 12.133], [2.566, 9.726, 12.435], [2.065, 2.5, 10.388], [7.849, 1.303, 7.846], [10.303, 8.498, 8.146], [2.657, 5.803, 8.406], [1.463, 5.918, 9.479], [7.112, 9.356, 7.464], [8.732, 4.411, 6.259], [4.313, 8.902, 7.643], [8.168, 8.371, 5.231], [1.058, 1.782, 9.351], [6.104, 3.09, 12.596], [10.45, 8.069, 9.674], [4.19, 2.051, 7.782], [7.878, 3.098, 5.766], [3.211, 0.983, 19.157], [4.528, 5.821, 19.89], [8.294, 8.868, 15.443], [2.811, 2.878, 18.799], [1.322, 4.22, 23.622], [1.506, 4.604, 17.428], [4.823, 4.22, 23.622], [1.323, 9.469, 23.623], [10.075, 1.811, 21.613], [9.429, 3.667, 14.295], [4.408, 4.536, 17.512], [8.323, 9.468, 23.622], [6.676, 1.75, 19.453], [3.798, 6.153, 13.81], [5.889, 5.301, 18.502], [4.824, 9.468, 23.623], [3.074, 7.868, 19.656], [6.574, 9.786, 21.803], [6.572, 1.813, 21.613], [10.074, 9.785, 21.802], [6.752, 0.946, 17.746], [1.165, 8.792, 16.404], [9.883, 9.517, 16.606], [3.072, 8.318, 23.194], [4.82, 7.028, 23.56], [9.344, 4.136, 16.704], [10.074, 3.069, 23.195], [8.043, 5.971, 15.235], [4.824, 5.653, 22.092], [8.325, 4.219, 23.623], [8.326, 7.027, 23.563], [4.825, 1.779, 23.57], [9.968, 7.613, 19.501], [3.073, 4.538, 21.804], [3.524, 9.47, 18.663], [5.573, 6.635, 14.317], [10.074, 4.533, 21.8], [6.574, 3.068, 23.196], [10.074, 8.318, 23.194], [3.737, 1.081, 17.174], [1.323, 7.027, 23.567], [4.825, 0.406, 22.097], [3.068, 7.064, 21.609], [6.46, 6.862, 17.461], [1.324, 1.778, 23.569], [1.385, 0.534, 19.934], [10.106, 4.75, 18.576], [10.044, 1.013, 19.362], [3.075, 1.816, 21.615], [1.258, 8.257, 19.891], [9.628, 2.133, 15.729], [3.073, 3.07, 23.198], [10.339, 6.74, 17.75], [8.24, 0.659, 20.053], [2.832, 4.817, 18.952], [6.575, 4.536, 21.805], [6.574, 7.062, 21.611], [6.792, 7.468, 15.665], [8.793, 5.85, 19.717], [6.772, 3.653, 18.969], [9.875, 2.917, 19.118], [8.325, 0.403, 22.096], [1.323, 5.655, 22.093], [5.74, 0.74, 13.743], [2.724, 4.868, 14.935], [8.323, 1.777, 23.565], [1.325, 0.406, 22.096], [2.91, 6.839, 18.008], [8.326, 5.653, 22.094], [10.077, 7.061, 21.611], [6.573, 8.318, 23.193], [3.074, 9.79, 21.806], [1.094, 3.998, 13.73], [10.136, 0.265, 14.952], [5.461, 9.176, 15.613], [1.468, 0.509, 13.825], [4.568, 9.367, 13.588], [3.3, 9.254, 16.49], [1.55, 6.514, 16.295], [9.488, 9.315, 18.593], [7.846, 1.445, 15.254], [3.248, 10.51, 14.821], [10.362, 1.164, 10.243], [3.044, 3.118, 16.374], [4.956, 0.846, 20.008], [8.058, 10.386, 13.792], [1.184, 5.458, 19.93], [1.272, 2.439, 15.194], [10.106, 0.959, 17.345], [0.61, 2.153, 12.599], [5.69, 0.923, 16.025], [3.092, 7.556, 14.966]]}, "run_times": ["melt and quench of 2 cells with the learned potential PET-MAD, 64 runs (164 atoms): 2,031 to 5,452 s each on 4 vCPUs (AMD EPYC, Intel Xeon).", "r²SCAN relaxation in VASP, 128 runs (164 atoms): 2,058 to 8,592 s each on 16 vCPUs (AMD EPYC, Intel Xeon).", "HSE06 single point in VASP, 4 runs (164 atoms): 1,301 to 2,022 s each on 16 vCPUs (AMD EPYC, Intel Xeon)."]}